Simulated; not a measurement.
{"formula": "Ba2NiCuAs2", "space_group": "P-6m2", "property": "electric field gradients and quadrupole couplings", "method": {"name": "r²SCAN", "program": "dft", "known_error": "In our tests on 74 crystals, none a known magnet or with a U, 83 quadrupole couplings lay typically 10% from the measured ones, but small ones can be far off, and in four salts with nearly degenerate d orbitals Fe's Mössbauer splittings were mostly 1.6 to 3 times too large."}, "notes": ["The gradients are for atoms at rest. Vzz is the tensor's principal value of largest size. A coupling is the size of eQVzz/h, for the isotope's tabulated quadrupole moment Q (Stone, IAEA, INDC(NDS)-0833, 2021). A site's number counts its element's sites in the structure's order."], "caution": "Some of these results are doubtful; see the notes after them.", "values": {"sites": {"Ba": {"Vzz_1e21_V_per_m2": -9.93, "asymmetry": 0.0, "isotope": "137Ba", "quadrupole_coupling_size_MHz": 56.7, "highest_NQR_line_MHz": 28.3}, "Ni": {"Vzz_1e21_V_per_m2": null}, "Cu": {"Vzz_1e21_V_per_m2": 9.16, "asymmetry": 0.0, "Vzz_axis": "along c", "isotope": "63Cu", "quadrupole_coupling_size_MHz": 48.7, "highest_NQR_line_MHz": 24.4}, "As1": {"Vzz_1e21_V_per_m2": -7.5, "asymmetry": 0.0, "isotope": "75As", "quadrupole_coupling_size_MHz": 56.4, "highest_NQR_line_MHz": 28.2}, "As2": {"Vzz_1e21_V_per_m2": -7.83, "asymmetry": 0.0, "isotope": "75As", "quadrupole_coupling_size_MHz": 58.9, "highest_NQR_line_MHz": 29.5}}}, "structure": {"cell": {"a": 4.223, "c": 9.527}, "sites": [["Ba", "2g", 0, 0, 0.244], ["Ni", "1c", "1/3", "2/3", 0], ["Cu", "1f", "2/3", "1/3", 0.5], ["As", "1d", "1/3", "2/3", 0.5], ["As", "1e", "2/3", "1/3", 0]], "relaxed_in": "r²SCAN", "starting_structure": "a calculated one from the Open Quantum Materials Database"}, "ground_state": {"method": "r²SCAN", "program": "dft", "energy_above_hull_meV_per_atom": 44, "magnetic_order": "ferromagnetic", "kind_of_order_is_decided_in_this_method": false}, "notes_on_the_results": {"notes": ["The run for the nuclei lost most of the crystal's weak moments, so its values aren't those of the magnetic state.", "In 10²¹ V/m², Vzz comes out as +0.7 (asymmetry 0.00) at Ni. That isn't given as a value, since it changes much with the k-points.", "By Löwdin's projections, Cu's d orbitals hold 9.74 electrons, and dxy + dx²−y² − (dxz + dyz)/2 − dz² is −0.04, with z along the axis of Vzz. These counts move charge from anions to cations, so they compare only between sites with like neighbours, and to about 0.03 electron. A positive imbalance makes Vzz more positive, but uneven p orbitals, which aren't counted, often outweigh it.", "At Ba, As1 and As2, a coarser mesh of k-points may change the gradient by up to a quarter, or by 0.04 × 10²¹ V/m² where it is small.", "The remaining notes are on the crystal's structure and ground state.", "The magnetic order is undecided, since the lowest states are too close to rank with confidence. DFT often gives a metal weak moments that the real one lacks, so this one's may not be real."]}, "run_times": {"this_property": ["r²SCAN single point with electric field gradients, 2 runs (6 atoms, spin-polarised): 63 s (1,575 k-points) and 1.7 min (3,249 k-points) on 16 vCPUs (AMD EPYC).", "r²SCAN single point (6 atoms, 864 k-points, spin-polarised): 2.7 min on 4 vCPUs (AMD EPYC).", "Together these used 55 vCPU-minutes."]}}